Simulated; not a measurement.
{"guest": "Si", "face": "Mo(321)", "about": "Si on the face and between the atoms under it. That bears on whether it gathers at the face of a growing film of Mo, or is buried in it. The face was cut from the crystal with a = 3.15 Å. It has narrow (110) terraces, between close-packed steps.", "coverage": "1 Si atom in the cell, or 1.8 on each nm²", "method": "Plane-wave PAW DFT in VASP 6.6.1, with its usual datasets at 450 eV. rev-vdW-DF2 made the structures, from the proposals of the learned potential PET-MAD. RPBE, BEEF-vdW and r²SCAN+rVV10 are single points on those, with all lengths scaled to each one's own lattice. The face is an ideal one, in a small cell with no other defect, and energies are electronic unless they say otherwise. The slab is Mo39, 9.9 Å thick with its lowest 12 atoms held, in a cell of 0.56 nm² by 23.6 Å. Its k-mesh is 3×3 for structures and 4×5 shifted for energies, which are extrapolated from a Gaussian smearing of 0.2 eV, and have a dipole correction. The slab's runs have no spin, and each state was tested for a magnet from one start in rev-vdW-DF2. Against rev-vdW-DF2's, lengths are +0.9% in RPBE, +0.6% in BEEF-vdW, +0.0% in r²SCAN+rVV10. A depth is measured from the surface that a ball of radius 4 Å traces as it rolls over the film's nuclei. An atom is on the face where that is negative, shallow down to 2.15 Å, and deep from there to 4.3 Å.", "search": "PET-MAD relaxed 224 starts of the atom, on the face and under it, and found 5 minima that leave the other atoms on their sites. DFT relaxed the lowest few of each zone, and also started in up to three shallow holes where PET-MAD has no minimum. A zone's state is the lowest that ended there. Any structure in which whole planes of the film had slid was set aside, even if lower, since these values are for the unfaulted film. PET-MAD then tried 96 bands between near minima, and 48 pushes of the atom. A top is the highest saddle that DFT converged on the lowest route that was found between two states, and was followed down on both sides. A route may begin at any site on the face whose depth is less than −0.8 Å, since moves along the face are taken to be easier. A lower state or route may exist, and a hop this near the face needn't have the bulk's barrier. Last, as a test, each buried state with a film atom over 0.6 Å off its clean site was shaken at random, by about 0.08 Å an atom, and relaxed again. One such shake can miss an unstable state.", "known_errors": ["Our check against measurements, mostly quoted ones, had only lone atoms in pure metals, with no halogen and only two on a lattice site. It added the interstitials' zero-point energies. For the deepest H's energy against the enthalpy of solution in the bulk, in 14 cases (H), rev-vdW-DF2 was off by a mean 0.11 eV (24% of their mean size), and by 21% in the changes between them, which met our mark. The first figure is 42% in RPBE, 52% in BEEF-vdW and 23% in r²SCAN+rVV10. For the face's state against the deepest, beside the enthalpy of segregation, in 15 cases (C, S, Si and H), rev-vdW-DF2 was off by a mean 0.29 eV (23% of their mean size), and by 56% in the changes between them, which missed our mark. The first figure is 25% in RPBE, 25% in BEEF-vdW and 30% in r²SCAN+rVV10. Those on a lattice site were off by 0.70 eV (50%) and 0.75 eV (79%), against measurements that we had marked beforehand as weak.", "For the barriers against measured ones, most of which are of diffusion in the bulk and were set beside the inner hop's, in 15 cases (C, H, N and O), rev-vdW-DF2 was off by a mean 0.24 eV (18% of their mean size), and by 34% in the changes between them, which missed our mark. The first figure is 17% in RPBE, 19% in BEEF-vdW and 19% in r²SCAN+rVV10.", "In random samples, the differences between a case's states and tops moved by a mean 0.01 eV (1% of their mean size) and at most 0.10 eV, in 174 cases, with two more k-points each way in rev-vdW-DF2. Lone atoms' formation energies then moved by a mean 0.01 eV (1% of their mean size) and at most 0.14 eV, in 171 cases. The Bader charges' grid wasn't tested.", "Our DFT code, a second code with its own datasets, differed on the energies between states and tops by a mean 0.02 eV (1% of their mean size) and at most 0.14 eV, in 122 cases, and in r²SCAN+rVV10 by a mean 0.02 eV (1% of their mean size) and at most 0.15 eV, in 122 cases. It didn't repeat the formation energies.", "On lattice sites, a larger slab moved those differences in rev-vdW-DF2 by a mean 0.11 eV (13% of their mean size) and at most 0.53 eV, in 18 cases, and the formation energies by a mean 0.09 eV (5% of their mean size) and at most 0.59 eV, in 20 cases.", "Between the atoms, a larger slab moved those differences in rev-vdW-DF2 by a mean 0.08 eV (4% of their mean size) and at most 0.37 eV, in 9 cases, and the formation energies by a mean 0.05 eV (4% of their mean size) and at most 0.20 eV, in 9 cases.", "With three times the starts, on the same potential, 1 of 119 states and 1 of 15 tops were new or over 0.05 eV lower."], "states": {"on the face": {"formation_energy_eV": {"from": "solid Si", "rev-vdW-DF2": -1.56, "RPBE": -1.48, "BEEF-vdW": -1.49, "r²SCAN+rVV10": -1.67, "range": "0.19 eV, 12% of their mean size", "signs": "agree"}, "in_rev-vdW-DF2": {"depth_Å": -1.88, "height_over_the_clean_face's_outermost_atoms_Å": 0.69, "nearest_neighbours_Å": {"Mo": [2.53, 2.56, 2.59, 2.75, 3.05, 3.08]}, "bader_charge_e": -0.4, "largest_move_of_a_film_atom_Å": 0.13, "strain_energy_of_the_film_without_its_guests_on_the_structures_mesh_eV": 0.19, "wavenumbers_cm-1": "154 246 288", "it_and_its_neighbours_Å": "Si 0.00 0.00 0.69; Mo -1.05 -0.43 -1.58; Mo 0.80 2.02 -0.67; Mo 0.82 -2.37 0.03; Mo 1.73 -0.41 -1.41; Mo -1.92 1.93 -0.68; Mo -1.93 -2.31 0.03"}}, "shallow": "No minimum was found that leaves the other atoms on their sites. DFT's starts there ended 4 with one of the film's atoms moved by over 1.5 Å. The lowest structure at that depth, with one of the film's atoms moved by over 1.5 Å, lies +1.54 eV from the state on the face, in rev-vdW-DF2 on the structures' mesh.", "deep": {"formation_energy_eV": {"from": "solid Si", "rev-vdW-DF2": 5.23, "RPBE": 5.0, "BEEF-vdW": 5.04, "r²SCAN+rVV10": 5.46, "range": "0.46 eV, 9% of their mean size", "signs": "agree"}, "energy_over_that_on_the_face_eV": {"rev-vdW-DF2": 6.79, "RPBE": 6.48, "BEEF-vdW": 6.53, "r²SCAN+rVV10": 7.13, "range": "0.65 eV, 10% of their mean size", "signs": "agree"}, "in_rev-vdW-DF2": {"depth_Å": 4.19, "height_over_the_clean_face's_outermost_atoms_Å": -5.04, "nearest_neighbours_Å": {"Mo": [2.2, 2.21, 2.35, 2.36, 2.36, 2.42]}, "bader_charge_e": -0.02, "largest_move_of_a_film_atom_Å": 0.75, "strain_energy_of_the_film_without_its_guests_on_the_structures_mesh_eV": 4.62, "wavenumbers_cm-1": "370 410 587", "it_and_its_neighbours_Å": "Si 0.00 0.00 -5.04; Mo -1.23 -1.68 -5.76; Mo 1.20 1.79 -4.53; Mo 1.86 -1.27 -5.70; Mo -1.87 1.39 -4.69; Mo 0.08 -0.58 -2.75; Mo -0.01 0.71 -7.35"}}}, "barriers": {"rates": "By transition-state theory for one atom, at kT/h over the highest in free energy of the top and the two states, with no tunnelling or count of equivalent paths. Only that atom vibrates, harmonically and as in rev-vdW-DF2, with modes under 50 cm⁻¹ raised to that. At a top it has the two modes across its own motion.", "°C": [200, 300, 400], "from the face to the deep state": {"route": "PET-MAD's route has 6 saddles, of which DFT tried the highest 1. DFT tried the tops of 2 routes.", "inward": {"barrier_eV": {"rev-vdW-DF2": 6.85, "RPBE": 6.53, "BEEF-vdW": 6.6, "r²SCAN+rVV10": 7.2, "range": "0.67 eV, 10% of their mean size"}, "rev-vdW-DF2_zero_point_change_to_the_top_eV": 0.02, "rev-vdW-DF2_prefactor_at_300_°C_per_s": "1.9e+12", "log10_rate_constant_per_s": {"rev-vdW-DF2": [-60.8, -48.1, -39.1], "RPBE": [-57.4, -45.3, -36.7], "BEEF-vdW": [-58.1, -45.9, -37.2], "r²SCAN+rVV10": [-64.6, -51.2, -41.8], "range": [7.2, 5.9, 5.1]}}, "outward": {"no_single_barrier_or_rate": "On PET-MAD the route passes a minimum 5.1 eV under this state, at a depth of 2.1 Å, from which it has to climb 3.0 eV. If it is that deep, it would hold the atom, and the top's height wouldn't give the time that this way takes.", "top_over_this_state_eV": {"rev-vdW-DF2": 0.06, "RPBE": 0.05, "BEEF-vdW": 0.06, "r²SCAN+rVV10": 0.08, "range": "0.03 eV, of values near zero"}}, "top_in_rev-vdW-DF2": {"depth_Å": 3.99, "height_over_the_clean_face's_outermost_atoms_Å": -4.82, "nearest_neighbours_Å": {"Mo": [2.19, 2.23, 2.33, 2.35, 2.4, 2.66]}, "bader_charge_e": 0.0, "largest_move_of_a_film_atom_Å": 0.68, "strain_energy_of_the_film_without_its_guests_on_the_structures_mesh_eV": 4.86, "wavenumbers_cm-1": "384 588", "it_and_its_neighbours_Å": "Si 0.00 0.00 -4.82; Mo -1.12 -1.57 -5.85; Mo 1.31 1.79 -4.59; Mo 0.36 -0.52 -2.57; Mo -1.78 1.54 -4.76; Mo 1.94 -1.12 -5.67; Mo 0.07 0.80 -7.35"}, "minima_on_its_two_sides_in_rev-vdW-DF2": {"outer": {"is": "with one of the film's atoms moved by over 1.5 Å", "depth_Å": 2.32, "eV_against_the_top_on_the_structures_mesh": -4.21}, "inner": {"is": "deep", "depth_Å": 4.19, "eV_against_the_top_on_the_structures_mesh": -0.06}}}}, "doubts": ["Some of these results are doubtful; see the notes after them."], "notes_on_the_results": {"doubts": ["The deep state isn't the lowest that was found. A structure with one of the film's atoms moved by over 1.5 Å lies 5.15 eV lower, in rev-vdW-DF2 on the structures' mesh, and such structures weren't sought for themselves.", "The top before the deep state has a whole plane of the film shifted sideways by 0.3 Å, so its energy may depend on the slab's size.", "The top before the deep state may be too high, as another route couldn't be settled in DFT. Its proposed saddle didn't converge."]}, "run_times": ["rev-vdW-DF2 single points on a crystal at several volumes in VASP, 2 runs (1 to 2 atoms): 353 to 395 s each on 16 vCPUs (AMD EPYC).", "RPBE single points on a crystal at several volumes in VASP, 2 runs (1 to 2 atoms): 23 to 25 s each on 16 vCPUs (AMD EPYC).", "BEEF-vdW single points on a crystal at several volumes in VASP, 2 runs (1 to 2 atoms): 395 to 420 s each on 16 vCPUs (AMD EPYC).", "r²SCAN+rVV10 single points on a crystal at several volumes in VASP, 2 runs (1 to 2 atoms): 94 to 367 s each on 16 vCPUs (AMD EPYC).", "a search with the learned potential PET-MAD, 5 runs (39 to 40 atoms): 27 to 3,937 s each on 16 vCPUs (AMD EPYC, Intel Xeon).", "rev-vdW-DF2 relaxation of a slab in VASP, with the learned potential PET-MAD choosing the steps, 10 runs (39 to 40 atoms): 349 to 2,196 s each on 16 vCPUs (AMD EPYC).", "rev-vdW-DF2 single point on a slab in VASP, with Bader's charges by critic2, 4 runs (39 to 40 atoms): 517 to 854 s each on 16 vCPUs (AMD EPYC, Intel Xeon).", "RPBE, BEEF-vdW and r²SCAN+rVV10 single points on a slab in VASP, 4 runs (39 to 40 atoms): 2,247 to 3,189 s each on 16 vCPUs (AMD EPYC).", "rev-vdW-DF2 test for spin in VASP (39 atoms): 1,044 s on 16 vCPUs (AMD EPYC).", "rev-vdW-DF2 test for spin, force constants of a guest, and single point without it in VASP, 3 runs (40 atoms): 2,113 to 6,328 s each on 16 vCPUs (AMD EPYC, Intel Xeon).", "rev-vdW-DF2 search for a saddle in VASP, with the learned potential PET-MAD choosing the steps, 4 runs (40 atoms): 759 to 2,487 s each on 16 vCPUs (AMD EPYC, Intel Xeon).", "rev-vdW-DF2 relaxations from a saddle's two sides in VASP, with the learned potential PET-MAD choosing the steps (40 atoms): 3,058 s on 16 vCPUs (AMD EPYC)."]}